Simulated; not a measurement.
{"film": "amorphous GeSe₂", "guest": "Co", "method": "Plane-wave PAW DFT in our DFT code, at Γ, in fixed periodic cells with one added atom of the guest. Many starts were proposed by a learned potential, and r²SCAN found every structure here, with a cutoff of 330 eV, coarse grids and a held total spin. Energies are single points at those structures, with a free spin and the program's search for lower electronic states, in r²SCAN, r²SCAN+rVV10 and PBEsol at 570 eV, and in HSE06 and DD-PBE0 at 510 eV. (The cutoffs are smooth, and the program's warnings quote their upper ends, 10% higher.) Another method may prefer another site, spin or path than r²SCAN's. DD-PBE0 is PBE0 with 1/ε∞ of exact exchange, here 0.18. A full shell with a wide gap was tested for a magnetic state only in r²SCAN. There is no spin–orbit coupling, and no thermal or zero-point term. A cell's highest filled and lowest empty Kohn–Sham levels are given where they lie at the guest, shifted for its images, which can put them outside the gap.", "cells": "The film is modelled by 6 periodic cells, with no surface, which were chosen from 10 for a low energy and a wide gap. First a learned NEP potential quenched them from the melt at a median rate of about 0.5 K/ps under 0.3 GPa, and the learned PET-MAD-S 1.6 annealed those. r²SCAN, in an earlier build of our DFT code, then aged each by keeping whichever of over 100 local disturbances lowered it, and r²SCAN+rVV10 relaxed it to zero stress. This record uses 3 of them. ", "check_against_measurements": "We found no measured energy of solution or charge level to check these against. In As₂Se₃, cells with Cu, Ag or Au are stablest at −1 at mid-gap, while tracers of all three drift as about +1 in the real glass. In HSE06, +1 lies under 0.1 eV higher (4% of the gap or less). The guest's Bader charge is nearly the same at both, so the glass holds the two further electrons. Ten ions' bonds in silica, two silicate glasses and As₂Se₃ were a mean of 3.7% from those in X-ray absorption, and mostly too long, which missed our mark of 3%. The measured ions have compensating charges nearby, which these lack, and six are in a glass of another composition.", "known_errors": "Cells scatter by a median 0.14 eV, and in 10 trials another seed's first search moved the stablest energy by a mean of 0.15 eV (each about 6% of a typical one), and at worst by 0.65 eV. In cells four times as large, 9 energies at charge +1 moved by a mean of 0.02 eV (about 1%), 16 at +2 by 0.10 eV (2%), and 10 at higher charges by 0.25 eV (5%), and at worst by 0.53 eV. About a tenth of charged sites have a potential that is centred away from the guest, and can be further off. VASP's r²SCAN, at the same structures, differed from 21 energies of solution by a mean of 0.04 eV (1.5%). A search twice as hard found a site over 0.1 eV lower for 16 of 81 charges, and ended that much higher for 3. Real films have rarer and deeper sites, and other defects, than a few small cells do, and their density may differ.", "film_alone": {"atoms_in_a_cell": {"Ge": 34, "Se": 68}, "density_g_per_cm3": 4.15, "r²SCAN_permittivity_at_Γ_as_a_median_of_three_cells": {"static": 7.86, "optical": 5.7}, "flaws_summed_over_these_cells": {"Ge with 2 bonds": 5, "Ge with 3 bonds": 3, "Se with 3 bonds": 4, "Se with 1 bonds": 1}}, "definitions": "An energy of solution is that of moving one atom from its own crystal (ferromagnetic hcp Co, relaxed in each semilocal method on a dense mesh), or from the vacuum, to the lowest site found in a cell. Any electrons go to or from the middle of that method's gap. A real contact sets another Fermi level, and each eV higher adds the charge × 1 eV, so a negative energy needn't mean that the metal dissolves. A charge is the whole cell's, and needn't be the guest's oxidation state. Its images are corrected by Kumagai and Oba's scheme. Charges from −1 to +3 were tried. A learned potential relaxed over 100 starts in a cell, in its voids and its bonds, and at each charge r²SCAN relaxed the lowest few and some others. In cell 3 r²SCAN also started from low sites found there for Fe. The guest replaces no atom, so a slow reaction with the film could end lower. A charge has values only if r²SCAN leaves no loose electron, hole or spin in the film in at least half of the cells, though the film's own bonds may take up or give a pair of electrons. A level under 0 or over the gap lies in a band. Two of the film's atoms count as bonded up to 0.33 Å over their covalent radii's sum, unless both are Si, Ge, B or P and they share two or more N, O or C neighbours. A bond is listed as broken or made only if their distance also changes by over 0.5 Å, and a metal's contacts with metals, Si or Ge aren't listed.", "stablest_charge_at_mid-gap": {"r²SCAN": "0", "r²SCAN+rVV10": "0", "PBEsol": "0", "HSE06": "0", "DD-PBE0": "0"}, "its_mean_energy_of_solution_eV": {"from_its_crystal": {"r²SCAN": -0.39, "r²SCAN+rVV10": -0.37, "PBEsol": -0.11}, "from_the_free_atom": {"r²SCAN": -5.01, "r²SCAN+rVV10": -5.27, "PBEsol": -5.93, "HSE06": -4.07, "DD-PBE0": -4.36}}, "references'_moments_μB": {"the_free_atom": 3.0, "an_atom_of_its_crystal": {"r²SCAN": 1.8, "r²SCAN+rVV10": 1.7, "PBEsol": 1.6}}, "methods_agree_on": {"the_stablest_charge": true, "the_sign_from_its_crystal": true, "the_sign_from_the_free_atom": true}, "by_charge": {"−1": {"mean_from_its_crystal_eV": {"r²SCAN": 0.03, "r²SCAN+rVV10": 0.04, "PBEsol": 0.25}, "mean_from_the_free_atom_eV": {"r²SCAN": -4.6, "r²SCAN+rVV10": -4.86, "PBEsol": -5.57, "HSE06": -3.5, "DD-PBE0": -3.84}, "r²SCAN_lowest_sites": {"cell 1": {"from_its_crystal_eV": 0.03, "charge_correction_in_that_eV": 0.16, "film's_bonds_changed": {"broken": {"Ge–Se": 1}}, "neighbours_Å": "Ge 2.22, Se 2.30, Se 2.33, Ge 2.39, Se 2.52", "guest's_Bader_charge_e": 0.2, "cell's_moment_μB": 0, "highest_filled_level": {"share_on_the_guest": 0.24}, "atoms_within_3.6_Å_of_the_guest_xyz": "Ge -2.20 -0.29 -0.01; Se 0.32 -2.26 0.28; Se 0.01 2.30 -0.37; Ge -0.36 0.21 2.36; Se 1.32 -0.04 -2.14; Se -2.10 -1.40 -2.22; Ge -0.87 0.68 -3.25"}, "cell 2": {"from_its_crystal_eV": 0.17, "charge_correction_in_that_eV": 0.14, "film's_bonds_changed": {"broken": {"Ge–Se": 1, "Se–Se": 1}}, "neighbours_Å": "Se 2.26, Se 2.29, Se 2.29, Ge 2.36", "guest's_Bader_charge_e": 0.55, "cell's_moment_μB": 2.0, "guest's_Hirshfeld_moment_μB": 1.72, "lowest_empty_level": {"share_on_the_guest": 0.57}, "atoms_within_3.6_Å_of_the_guest_xyz": "Se -0.48 2.19 -0.32; Se 1.27 -1.90 -0.09; Se -1.10 -0.54 -1.93; Ge -0.26 -0.28 2.33; Ge -0.27 -2.74 -1.83; Ge 0.39 2.84 1.74"}, "cell 3": {"from_its_crystal_eV": -0.12, "charge_correction_in_that_eV": 0.11, "film's_bonds_changed": {"broken": {"Se–Se": 1}}, "neighbours_Å": "Se 2.37, Se 2.38, Se 2.40, Se 2.60", "guest's_Bader_charge_e": 0.79, "cell's_moment_μB": 2.0, "guest's_Hirshfeld_moment_μB": 2.37, "atoms_within_3.6_Å_of_the_guest_xyz": "Se -0.99 0.04 2.16; Se -1.77 -0.42 -1.54; Se 1.76 1.55 -0.49; Se 1.41 -2.09 -0.66; Ge -0.70 -2.42 -1.78; Ge -1.62 2.23 1.90; Ge 3.15 0.75 1.14; Se -1.59 3.17 -0.31"}}}, "0": {"mean_from_its_crystal_eV": {"r²SCAN": -0.39, "r²SCAN+rVV10": -0.37, "PBEsol": -0.11}, "mean_from_the_free_atom_eV": {"r²SCAN": -5.01, "r²SCAN+rVV10": -5.27, "PBEsol": -5.93, "HSE06": -4.07, "DD-PBE0": -4.36}, "r²SCAN_lowest_sites": {"cell 1": {"from_its_crystal_eV": -0.6, "film's_bonds_changed": {"broken": {"Ge–Se": 1}, "made": {"Ge–Se": 1}}, "neighbours_Å": "Se 2.31, Ge 2.31, Ge 2.33, Se 2.37, Se 2.46", "guest's_Bader_charge_e": 0.35, "cell's_moment_μB": 1.0, "guest's_Hirshfeld_moment_μB": 0.9, "atoms_within_3.6_Å_of_the_guest_xyz": "Se 0.17 -2.29 0.20; Ge -0.11 0.33 2.28; Ge -2.32 -0.25 -0.10; Se -0.07 2.36 -0.19; Se 1.15 0.08 -2.18; Ge -1.09 0.76 -3.24; Se -2.28 -1.36 -2.29; Ge -1.43 -2.69 1.88"}, "cell 2": {"from_its_crystal_eV": -0.01, "film's_bonds_changed": {"broken": {"Se–Se": 1}, "made": {"Ge–Se": 1}}, "neighbours_Å": "Ge 2.30, Se 2.37, Se 2.40, Se 2.49, Se 2.50", "guest's_Bader_charge_e": 0.48, "cell's_moment_μB": 1.0, "guest's_Hirshfeld_moment_μB": 1.2, "lowest_empty_level": {"share_on_the_guest": 0.22}, "atoms_within_3.6_Å_of_the_guest_xyz": "Ge 1.35 1.28 1.36; Se -0.91 1.56 -1.53; Se -1.29 -1.66 -1.16; Se 0.65 -1.03 2.17; Se 2.16 -0.69 -1.06; Se -2.66 0.20 1.63; Ge 2.17 -2.22 0.79; Ge -2.98 1.66 -0.24; Ge -2.97 -1.93 0.63"}, "cell 3": {"from_its_crystal_eV": -0.55, "film's_bonds_changed": {"broken": {"Se–Se": 1}}, "neighbours_Å": "Se 2.37, Se 2.39, Se 2.40, Se 2.60", "guest's_Bader_charge_e": 0.79, "cell's_moment_μB": 3.0, "guest's_Hirshfeld_moment_μB": 2.38, "highest_filled_level": {"share_on_the_guest": 0.52}, "atoms_within_3.6_Å_of_the_guest_xyz": "Se -0.98 0.03 2.16; Se -1.78 -0.42 -1.54; Se 1.77 1.55 -0.47; Se 1.40 -2.10 -0.63; Ge -0.71 -2.43 -1.74; Ge -1.59 2.23 1.92; Ge 3.14 0.76 1.18; Se -1.56 3.17 -0.29"}}}, "+1": {"mean_from_its_crystal_eV": {"r²SCAN": 0.27, "r²SCAN+rVV10": 0.27, "PBEsol": 0.49}, "mean_from_the_free_atom_eV": {"r²SCAN": -4.36, "r²SCAN+rVV10": -4.62, "PBEsol": -5.33, "HSE06": -3.41, "DD-PBE0": -3.71}, "r²SCAN_lowest_sites": {"cell 1": {"from_its_crystal_eV": 0.27, "charge_correction_in_that_eV": 0.14, "film's_bonds_changed": {"broken": {"Ge–Se": 1}}, "neighbours_Å": "Se 2.28, Ge 2.37, Ge 2.38, Se 2.40, Se 2.40", "guest's_Bader_charge_e": 0.46, "cell's_moment_μB": 2.0, "guest's_Hirshfeld_moment_μB": 1.66, "lowest_empty_level": {"share_on_the_guest": 0.59}, "atoms_within_3.6_Å_of_the_guest_xyz": "Se -1.97 0.65 -0.94; Ge 0.66 2.27 0.24; Ge -0.35 -2.19 -0.88; Se -0.41 -0.32 2.34; Se 2.34 -0.52 0.04"}, "cell 2": {"from_its_crystal_eV": 0.46, "charge_correction_in_that_eV": 0.19, "film's_bonds_changed": "none", "neighbours_Å": "Se 2.44, Se 2.44, Se 2.46, Ge 2.47, Se 2.59, Se 2.87", "guest's_Bader_charge_e": 0.64, "cell's_moment_μB": 2.0, "guest's_Hirshfeld_moment_μB": 1.96, "lowest_empty_level": {"share_on_the_guest": 0.56}, "atoms_within_3.6_Å_of_the_guest_xyz": "Se -0.75 1.71 -1.57; Se 0.84 -0.81 2.15; Se -1.24 -1.64 -1.35; Ge 1.57 1.45 1.24; Se 2.26 -0.56 -1.14; Se -2.46 0.27 1.46; Ge 2.29 -2.06 0.71; Ge -2.85 1.77 -0.37; Ge -2.86 -1.88 0.50"}, "cell 3": {"from_its_crystal_eV": 0.07, "charge_correction_in_that_eV": 0.17, "film's_bonds_changed": "none", "neighbours_Å": "Se 2.38, Se 2.39, Se 2.41, Ge 2.47, Se 2.51", "guest's_Bader_charge_e": 0.56, "cell's_moment_μB": 2.0, "guest's_Hirshfeld_moment_μB": 1.85, "highest_filled_level": {"share_on_the_guest": 0.52}, "atoms_within_3.6_Å_of_the_guest_xyz": "Se 0.99 1.56 -1.49; Se -2.19 -0.26 0.93; Se 0.32 -2.12 -1.10; Ge 2.25 0.96 0.31; Se 1.00 -0.15 2.30; Ge -2.70 2.13 0.89"}}}, "+2": {"mean_from_its_crystal_eV": {"r²SCAN": 0.92, "r²SCAN+rVV10": 0.92, "PBEsol": 1.33}, "mean_from_the_free_atom_eV": {"r²SCAN": -3.71, "r²SCAN+rVV10": -3.97, "PBEsol": -4.49, "HSE06": -3.15, "DD-PBE0": -3.32}, "r²SCAN_lowest_sites": {"cell 1": {"from_its_crystal_eV": 0.99, "charge_correction_in_that_eV": 0.64, "film's_bonds_changed": "none", "neighbours_Å": "Se 2.40, Se 2.44, Se 2.46, Se 2.46", "guest's_Bader_charge_e": 0.81, "cell's_moment_μB": 3.0, "guest's_Hirshfeld_moment_μB": 2.41, "lowest_empty_level": {"share_on_the_guest": 0.65}, "atoms_within_3.6_Å_of_the_guest_xyz": "Se -2.07 0.05 1.21; Se 0.23 -1.74 -1.69; Se 1.92 -0.72 1.36; Se 0.76 2.14 -0.95; Ge 1.92 -2.58 -0.24"}, "cell 2": {"from_its_crystal_eV": 1.16, "charge_correction_in_that_eV": 0.64, "film's_bonds_changed": "none", "neighbours_Å": "Se 2.37, Se 2.40, Se 2.43, Se 2.44", "guest's_Bader_charge_e": 0.79, "cell's_moment_μB": 3.0, "guest's_Hirshfeld_moment_μB": 2.37, "lowest_empty_level": {"share_on_the_guest": 0.66}, "atoms_within_3.6_Å_of_the_guest_xyz": "Se -0.27 -0.11 -2.35; Se -1.10 -1.08 1.83; Se -0.72 2.29 0.35; Se 2.29 -0.08 0.84; Ge 0.96 -0.41 2.88; Ge -2.12 1.32 2.30"}, "cell 3": {"from_its_crystal_eV": 0.6, "charge_correction_in_that_eV": 0.66, "film's_bonds_changed": "none", "neighbours_Å": "Se 2.37, Se 2.41, Se 2.41, Se 2.46, Ge 2.86", "guest's_Bader_charge_e": 0.77, "cell's_moment_μB": 3.0, "guest's_Hirshfeld_moment_μB": 2.35, "lowest_empty_level": {"share_on_the_guest": 0.56}, "atoms_within_3.6_Å_of_the_guest_xyz": "Se 0.85 1.82 -1.25; Se 0.48 -1.95 -1.33; Se -2.30 0.00 0.72; Se 1.18 0.25 2.14; Ge 2.46 1.42 0.34; Ge -1.75 -2.18 -2.17; Se -3.26 -0.46 -1.41"}}}}, "charges_with_no_value": {"+3": "In r²SCAN a hole lies in the film, or in a new bond between its anions, in most or all of the cells."}, "doubts": ["Some of these results are doubtful; see the notes after them."], "notes_on_the_results": {"doubts": ["At charge −1 in cell 1, the state in HSE06 has a moment of about 2 μB, but the structure was found with 0.", "At charge −1 in cell 1, the guest binds to or undoes a flaw of the cell's own (Ge with 2 bonds), which may hold some of the charge, and may be rarer in a real film.", "At charge −1 in cell 2, the guest binds to or undoes a flaw of the cell's own (Se with 3 bonds), which may hold some of the charge, and may be rarer in a real film.", "At charge −1 in cell 3, in r²SCAN, r²SCAN+rVV10 and PBEsol, an electron lies in the film, away from the guest.", "At charge −1 in cell 3, in HSE06 and DD-PBE0, much of the spin lies in the film, away from the guest.", "At charge −1 in cell 3, the guest binds to or undoes a flaw of the cell's own (Se with 1 bonds), which may hold some of the charge, and may be rarer in a real film.", "At charge −1, the cells' sites rank quite differently in PBEsol and HSE06 than in r²SCAN, so the mean there is probably too high, and its levels unsure.", "At charge 0 in cell 1, the guest binds to or undoes a flaw of the cell's own (Ge with 2 bonds), which may hold some of the charge, and may be rarer in a real film.", "At charge 0 in cell 2, the guest binds to or undoes a flaw of the cell's own (Ge with 2 bonds), which may hold some of the charge, and may be rarer in a real film.", "At charge 0 in cell 3, the guest binds to or undoes a flaw of the cell's own (Se with 1 bonds), which may hold some of the charge, and may be rarer in a real film.", "At charge 0, the cells' sites rank quite differently in PBEsol and HSE06 than in r²SCAN, so the mean there is probably too high, and its levels unsure.", "At charge +1 in cell 1, the guest binds to or undoes a flaw of the cell's own (Ge with 2 bonds, Ge with 3 bonds), which may hold some of the charge, and may be rarer in a real film.", "At charge +1 in cell 1, the film ends 0.15 eV lower in r²SCAN once the guest is taken out again, and that gain isn't counted.", "At charge +1 in cell 2, the guest binds to or undoes a flaw of the cell's own (Ge with 2 bonds), which may hold some of the charge, and may be rarer in a real film.", "At charge +1 in cell 3, the guest binds to or undoes a flaw of the cell's own (Se with 1 bonds), which may hold some of the charge, and may be rarer in a real film.", "At charge +2 in cell 1, the guest binds to or undoes a flaw of the cell's own (Ge with 2 bonds, Se with 3 bonds), which may hold some of the charge, and may be rarer in a real film.", "At charge +2 in cell 3, the guest binds to or undoes a flaw of the cell's own (Se with 1 bonds), which may hold some of the charge, and may be rarer in a real film."]}, "run_times": ["the guest's starting places, by geometry alone, 3 runs: 10 to 12 s each on 4 vCPUs (AMD EPYC).", "relaxations with a learned potential, and not DFT, 30 runs (103 atoms): 2 to 24 s each on one shared H100.", "relaxations at each charge, in r²SCAN at the searches' cutoff, in our DFT code, 3 runs (103 atoms): 389 to 507 s each on one H200.", "single points in r²SCAN, then r²SCAN+rVV10, then PBEsol, with the search for lower states, in our DFT code, 15 runs (102 to 103 atoms): 239 to 3,449 s each on 8 vCPUs (AMD EPYC, Intel Xeon).", "single points in HSE06, then DD-PBE0, with the search for lower states, in our DFT code, 3 runs (102 atoms): 45 to 49 s each on one H200.", "relaxations of the film with the guest taken out, in r²SCAN at the searches' cutoff, in our DFT code, 3 runs (102 atoms): 425 to 1,008 s each on 4 vCPUs (AMD EPYC, Intel Xeon).", "single points in r²SCAN, with the search for lower states, in our DFT code (102 atoms): 289 s on 8 vCPUs (AMD EPYC).", "single points in HSE06, then DD-PBE0, with the search for lower states, in our DFT code, 10 runs (103 atoms): 1,446 to 10,106 s each on 16 vCPUs (AMD EPYC, AMD EPYC 9755, Intel Xeon, Intel Xeon Platinum 8488C).", "relaxations at each charge, in r²SCAN at the searches' cutoff, in our DFT code, 4 runs (103 atoms): 621 to 1,474 s each on 4 vCPUs (AMD EPYC 9755).", "single points in HSE06, then DD-PBE0, with the search for lower states, in our DFT code, 2 runs (103 atoms): 69 s each on one H100.", "the free atom in r²SCAN, in our DFT code (1 atoms): 367 s on 8 vCPUs (AMD EPYC).", "the free atom in r²SCAN+rVV10, in our DFT code (1 atoms): 169 s on 8 vCPUs (AMD EPYC).", "the free atom in PBEsol, in our DFT code (1 atoms): 37 s on 8 vCPUs (AMD EPYC).", "the free atom in HSE06, in our DFT code (1 atoms): 197 s on 8 vCPUs (AMD EPYC).", "the free atom in DD-PBE0, in our DFT code (1 atoms): 733 s on 8 vCPUs (AMD EPYC).", "the guest's own crystal, relaxed in r²SCAN, in our DFT code (2 atoms): 24 s on 8 vCPUs (AMD EPYC).", "the guest's own crystal, relaxed in r²SCAN+rVV10, in our DFT code (2 atoms): 17 s on 8 vCPUs (AMD EPYC).", "the guest's own crystal, relaxed in PBEsol, in our DFT code (2 atoms): 10 s on 8 vCPUs (AMD EPYC)."]}